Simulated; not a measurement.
{"formula": "CaMg2Ga2N4", "space_group": "Cm", "property": "electric field gradients and quadrupole couplings", "method": {"name": "r²SCAN", "program": "dft", "known_error": "In our tests on 74 crystals, 83 quadrupole couplings of various elements lay typically 10% from the measured ones, and within 25% four times in five, though small ones can be far off."}, "notes": ["The gradients are for atoms at rest. Vzz is the tensor's principal value of largest size. A coupling is the size of eQVzz/h, for the isotope's tabulated quadrupole moment Q (Stone, IAEA, INDC(NDS)-0833, 2021). A site's number counts its element's sites in the structure's order.", "The remaining notes are on the crystal's structure and ground state.", "The gap in r²SCAN is typically 20 to 30% too narrow, by our tests."], "caution": "Some of these results are doubtful; see the notes after them.", "values": {"sites": {"Ca": {"Vzz_1e21_V_per_m2": 3.08, "asymmetry": 0.18, "isotope": "43Ca", "quadrupole_coupling_size_MHz": 3.04, "highest_NQR_line_MHz": 0.649}, "Mg1": {"Vzz_1e21_V_per_m2": 2.67, "asymmetry": 0.87, "isotope": "25Mg", "quadrupole_coupling_size_MHz": 12.9, "highest_NQR_line_MHz": 3.48}, "Mg2": {"Vzz_1e21_V_per_m2": 3.35, "asymmetry": 0.47, "isotope": "25Mg", "quadrupole_coupling_size_MHz": 16.1, "highest_NQR_line_MHz": 4.65}, "Ga1": {"Vzz_1e21_V_per_m2": -1.5, "asymmetry": 0.64, "Vzz_axis": "along b", "isotope": "69Ga", "quadrupole_coupling_size_MHz": 6.21, "highest_NQR_line_MHz": 3.31}, "Ga2": {"Vzz_1e21_V_per_m2": 6.43, "asymmetry": 0.91, "Vzz_axis": "at 88° to its shortest bond (to N)", "isotope": "69Ga", "quadrupole_coupling_size_MHz": 26.6, "highest_NQR_line_MHz": 15.0}, "N1": {"Vzz_1e21_V_per_m2": 2.59, "asymmetry": 0.25, "isotope": "14N", "quadrupole_coupling_size_MHz": 1.28, "highest_NQR_line_MHz": 1.04}, "N2": {"Vzz_1e21_V_per_m2": -3.68, "asymmetry": 0.92, "isotope": "14N", "quadrupole_coupling_size_MHz": 1.82, "highest_NQR_line_MHz": 1.78}, "N3": {"Vzz_1e21_V_per_m2": 5.04, "asymmetry": 0.31, "isotope": "14N", "quadrupole_coupling_size_MHz": 2.49, "highest_NQR_line_MHz": 2.07}, "N4": {"Vzz_1e21_V_per_m2": -2.59, "asymmetry": 0.14, "isotope": "14N", "quadrupole_coupling_size_MHz": 1.28, "highest_NQR_line_MHz": 1.01}}}, "structure": {"cell": {"a": 11.35, "b": 3.291, "c": 8.157, "beta": 132.48}, "sites": [["Ca", "2a", 0, 0, 0], ["Mg", "2a", 0.2049, 0, 0.8536], ["Mg", "2a", 0.6699, 0, 0.4882], ["Ga", "2a", 0.4126, 0, 0.6173], ["Ga", "2a", 0.8525, 0, 0.2175], ["N", "2a", 0.2808, 0, 0.6911], ["N", "2a", 0.4386, 0, 0.1908], ["N", "2a", 0.6272, 0, 0.9137], ["N", "2a", 0.8484, 0, 0.4473]], "relaxed_in": "r²SCAN", "starting_structure": "a calculated one, made by putting other elements into a structure from the Materials Project or the Crystallography Open Database and relaxing it with the learned potential PET-OMat"}, "ground_state": {"method": "r²SCAN", "program": "dft", "energy_above_hull_meV_per_atom": 14, "magnetic_order": "none"}, "notes_on_the_results": {"notes": ["By Löwdin's projections, Ga1's p orbital along the axis of Vzz holds 0.56 electrons, and the two across it 0.56 each on average; Ga2's p orbital along the axis of Vzz holds 0.55 electrons, and the two across it 0.55 each on average. These counts move charge from anions to cations, so they compare only between sites with like neighbours, and to about 0.03 electron. In our tests an imbalance of under 0.2 electron followed the gradient poorly.", "Where the asymmetry is near 1, Vzz's sign and axis say little."]}, "run_times": {"this_property": ["r²SCAN single point with electric field gradients (9 atoms, 375 k-points): 22 s on 4 vCPUs (AMD EPYC).", "r²SCAN single point (9 atoms, 375 k-points): 25 s on 4 vCPUs (AMD EPYC).", "Together these used 3.1 vCPU-minutes."]}}